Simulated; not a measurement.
{"formula": "Mn2Zr3S8", "space_group": "C2/m", "property": "band gap", "method": {"name": "HSE06, without phonons or spin–orbit coupling", "program": "dft", "known_error": "In our tests on eight chalcogenides of divalent manganese, HSE06 missed the measured gap by 0.3 eV on average, and was about 1 eV too narrow in the one oxide."}, "notes": ["Whether the gap is direct is judged in the zone of the magnetic cell, which is twice as large as the crystal's primitive cell and folds its bands.", "The remaining notes are on the crystal's structure and ground state.", "r²SCAN can choose the wrong magnetic order, or give one to a crystal that really has none."], "values": {"band_gap_eV": 1.32, "gap_type": "direct", "least_direct_gap_eV": 1.32}, "structure": {"cell": {"a": 11.996, "b": 7.337, "c": 6.456, "beta": 95.66}, "sites": [["Mn", "4i", 0.2818, 0, 0.9399], ["Zr", "2a", 0, 0, 0], ["Zr", "4h", 0, 0.2543, 0.5], ["S", "4i", 0.1185, 0, 0.3486], ["S", "4i", 0.3807, 0, 0.6309], ["S", "8j", 0.1278, 0.239, 0.851]], "relaxed_in": "r²SCAN", "starting_structure": "a calculated one from the Alexandria database"}, "ground_state": {"method": "r²SCAN", "program": "dft", "energy_above_hull_meV_per_atom": 37, "band_gap_eV": 0.64, "magnetic_order": "antiferromagnetic"}, "run_times": {"this_property": ["HSE06 single point with band energies (26 atoms, 18 k-points, bands at 6 k-points, spin-polarised): 83 s on 32 vCPUs (Intel Xeon)."]}}